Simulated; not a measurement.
{"formula": "Li2PtH6", "space_group": "Fm-3m", "property": "electronic permittivity and Born charges", "method": {"name": "HSE06 perturbation theory, with the ions held, on the structure from r²SCAN", "program": "dft", "known_error": "In our tests of HSE06 on 19 crystals without moments, the electronic permittivity was typically 2% from the measured one, and at worst 35% too low."}, "notes": ["The indices and the reflectance, at normal incidence, hold well below the gap and above the vibrations, and the polarisability is by Clausius and Mossotti's relation.", "Tensors have x along a and y in the plane of a and b, and a Born tensor is that of the atom at its site's listed position, with a row for each direction of the field.", "The structure's stability wasn't tested in HSE06.", "The values leave out spin–orbit coupling.", "The remaining notes are on the crystal's structure and ground state.", "The gap in r²SCAN is typically 20 to 30% too narrow, by our tests."], "structure": {"cell": {"a": 6.692}, "sites": [["Li", "8c", 0.25, 0.25, 0.25], ["Pt", "4a", 0, 0, 0], ["H", "24e", 0.2436, 0, 0]], "relaxed_in": "r²SCAN", "starting_structure": "a calculated one from the Materials Project"}, "values": {"electronic_permittivity": 3.82, "refractive_index": 1.95, "principal_refractive_indices": [1.955, 1.955, 1.955], "birefringence": 0.0, "reflectance_below_the_gap": 0.104, "electronic_polarisability_Å3_per_formula_unit": 8.67, "electronic_permittivity_tensor": [[3.82, 0, 0], [0, 3.82, 0], [0, 0, 3.82]], "born_charges_e": [{"site": "Li", "mean": 1.07}, {"site": "Pt", "mean": -0.99}, {"site": "H", "mean": -0.19, "tensor": [[-0.86, 0, 0], [0, 0.14, 0], [0, 0, 0.14]]}]}, "ground_state": {"method": "r²SCAN", "program": "dft", "energy_above_hull_meV_per_atom": 0, "magnetic_order": "none"}, "run_times": {"this_property": ["HSE06 single point (9 atoms, 3×3×3 k-mesh): 6 s on 16 vCPUs (Intel Xeon).", "HSE06 DFPT permittivity and Born charges with their ground state (9 atoms, 3×3×3 k-mesh, further k-points of its own for the field's response): 13 s on 16 vCPUs (Intel Xeon).", "Together these used 5.1 vCPU-minutes."]}}